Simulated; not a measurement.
{"material": "amorphous SiO₂/largely crystalline HfO₂ with an oxide layer of 50% Po and 50% Ta", "family": "dipole layers between amorphous silica and largely crystalline hafnia", "design": {"dopant": "Po", "codopant": "Ta", "share": 50}, "added_cations_1e14_per_cm2": {"Po": 3.63, "Ta": 3.63}, "method": "Learned potentials made this structure. NEP89 quenched the two films, and PET-MAD relaxed them, and then, with every mass set to 25 u, melted the middle of the stack at 5000 K, held it at 3200 K for 4.5 ps, cooled it to 1400 K in 9 ps and then to 100 K, and relaxed it. r²SCAN at 500 eV (PAW, Γ point, dipole correction) then relaxed it for up to 12 steps, towards 0.12 eV/Å. Atoms tagged 0 stayed where the potentials put them, and those tagged 2 moved as one body. The undoped stacks' and crystalline oxides' values were calculated beforehand in the DFT code, with the same PAW files. A threshold shift is the vacuum step of a blank, which is the same stack with a layer of HfO₂, less this stack's.", "check_against_measurements": "This method missed its check: for six elements, differences between mean shifts were 0.32 V off, where 0.25 was allowed and predicting no change gives 0.44. That supports a large change's direction, and not its size. The other quantities are unchecked. No measured shift was compared for Po.", "limits": "There is no silicon channel, gate metal or fixed charge, and the layer was put at the interface by hand. The potentials have no explicit long-range electrostatics. PET-MAD's energies favour large dipoles more than r²SCAN's do, so it probably exaggerates differences between layers. The slab's free faces can set its gap. The melt's height is fixed by an assumed volume for each oxide, which the added thickness mostly repeats.", "note": "This is one small glass. Its step scatters from glass to glass by 0.6 to 1.2 V, depending on the layer, so only the mean of many is a prediction. A state's shares are as the DFT code divides it among the atoms, and another division would give other shares.", "zero_of_the_shifts": "The blank only adds HfO₂ to HfO₂, which should shift nothing, yet its vacuum step lies 0.26 ± 0.05 V from that of the stack with no layer, for an unknown cause. So the zero of these shifts is unsure by about that much, and those from the blank were mostly more negative than the measured ones.", "threshold_shift_of_all_cells_V": {"mean": -0.796, "standard_error": 0.076, "cells": 125, "mean_from_the_stack_with_no_layer": -0.512}, "r2SCAN": {"vacuum_step_hafnia_less_silica_eV": -0.307, "slab_gap_eV": 2.02, "highest_filled_state_shares": {"O": 0.94, "Si": 0.0, "Hf": 0.05, "Po": 0.0, "Ta": 0.0}, "lowest_empty_state_shares": {"O": 0.47, "Si": 0.04, "Hf": 0.0, "Po": 0.47, "Ta": 0.02}, "threshold_shift_V": -1.237, "largest_force_left_eV_per_angstrom": 0.072, "dopants": {"Po": {"effective_coordination_number": 3.61, "oxygen_bond_angstrom": 2.078, "share_of_its_oxygens_on_Si": 0.4, "share_of_its_oxygens_on_Hf": 0.67}, "Ta": {"effective_coordination_number": 5.25, "oxygen_bond_angstrom": 1.951, "share_of_its_oxygens_on_Si": 0.2, "share_of_its_oxygens_on_Hf": 0.7}}, "Si_O_Si_bridges": 42, "oxygens_on_one_Si": 12, "O_O_bonds": 0}, "structure_from_the_learned_potentials": {"cell_angstrom": [10.5, 10.5, 30.0], "elements": "O Si Si Si O O O Si O O O O O O O Si O O Si Si O O Si O O Si O O Si O Si O Si O Si O O O Si O O O O O Si Si O O O Si O O O O Si O O Si O O O O O Si O Si O Si Si Si O O O O O Hf O Hf O O Hf Hf Hf Hf Hf O O O Hf O O O O Hf O Hf O O O O O O O O O O O O O Hf O Hf Hf O Hf Hf O O O O Hf Hf O O O Hf O O Hf O Hf Hf Hf O O O Hf O O O O Hf O O O O Po Ta O O O Po O Ta Ta O O O O Po O Po O O O O O O O Ta", "tags": "11101010011010101100010010001110100001111110111101101010100001010011101011112111111121212122222122121222122212212221111121112221112222112212212111111111111111111111111111", "positions_angstrom": [[0.756, 7.206, 16.475], [7.327, 9.939, 10.309], [0.852, 7.089, 12.552], [6.634, 8.382, 7.617], [5.064, 9.885, 13.735], [3.826, 2.789, 8.932], [8.945, 10.136, 10.325], [9.465, 2.589, 8.385], [0.504, 2.255, 7.921], [0.003, 2.026, 14.536], [1.9, 8.318, 12.843], [0.215, 10.23, 7.878], [6.944, 9.032, 11.627], [9.564, 5.928, 6.197], [6.71, 1.378, 12.686], [0.152, 10.073, 6.243], [2.241, 3.274, 11.01], [6.99, 3.605, 11.108], [8.408, 1.641, 5.948], [4.251, 2.934, 7.392], [5.741, 6.997, 7.619], [4.405, 8.318, 11.459], [5.97, 5.375, 7.54], [7.142, 5.053, 6.476], [6.02, 4.39, 13.691], [5.689, 0.572, 6.21], [8.088, 7.968, 7.074], [10.138, 7.206, 8.508], [3.786, 3.359, 10.461], [0.101, 3.721, 12.364], [7.424, 4.09, 14.439], [8.391, 1.663, 7.583], [6.297, 2.127, 11.301], [6.766, 9.087, 9.059], [2.854, 0.858, 6.256], [1.548, 0.157, 5.584], [4.211, 0.313, 5.54], [0.934, 0.705, 10.11], [10.028, 6.35, 9.927], [8.342, 5.309, 14.921], [8.392, 3.148, 13.539], [2.708, 0.187, 14.35], [4.672, 2.239, 11.306], [4.683, 4.481, 7.093], [9.833, 2.553, 13.162], [5.912, 7.798, 11.878], [5.695, 7.227, 13.407], [9.338, 2.255, 9.949], [3.076, 2.492, 6.331], [5.508, 2.616, 16.094], [0.551, 5.068, 10.026], [6.43, 4.784, 8.976], [8.569, 5.704, 10.227], [9.149, 4.119, 7.988], [7.056, 5.117, 10.411], [2.651, 0.53, 7.866], [10.489, 7.328, 11.17], [9.586, 7.378, 6.974], [9.504, 0.503, 5.549], [8.792, 3.213, 5.549], [6.974, 1.133, 5.359], [6.695, 0.943, 10.244], [6.045, 9.573, 6.704], [6.194, 0.595, 13.973], [5.433, 1.809, 7.247], [8.686, 4.574, 6.494], [9.838, 1.203, 12.246], [9.89, 0.901, 10.675], [1.174, 4.425, 11.387], [1.196, 0.878, 8.5], [7.336, 0.008, 14.938], [10.424, 8.464, 6.077], [8.215, 2.834, 21.026], [3.032, 2.793, 18.892], [1.539, 2.72, 21.02], [10.352, 9.208, 20.452], [10.165, 1.414, 22.826], [2.861, 4.215, 20.329], [4.973, 8.346, 20.78], [1.112, 5.012, 20.008], [2.709, 4.486, 16.248], [10.17, 3.756, 20.471], [8.186, 1.549, 19.367], [6.883, 9.198, 20.439], [6.665, 5.193, 24.214], [8.687, 5.279, 20.429], [4.916, 9.145, 24.578], [4.479, 5.522, 20.35], [4.916, 7.777, 23.108], [1.417, 7.955, 21.07], [3.16, 3.943, 22.628], [6.664, 6.661, 22.82], [10.168, 3.942, 22.631], [10.164, 5.192, 24.217], [3.163, 1.414, 22.823], [4.872, 1.819, 19.207], [4.912, 3.896, 24.579], [1.417, 9.142, 24.58], [6.6, 3.006, 18.987], [10.164, 6.662, 22.824], [0.527, 9.981, 15.884], [1.417, 3.895, 24.591], [1.414, 1.084, 24.641], [8.414, 1.088, 24.64], [3.568, 0.351, 19.641], [8.411, 6.34, 24.638], [6.672, 3.94, 22.631], [4.916, 1.086, 24.633], [0.789, 9.944, 18.691], [4.915, 2.527, 23.107], [6.672, 9.19, 22.625], [1.589, 1.247, 19.303], [1.414, 7.776, 23.105], [1.414, 6.338, 24.638], [8.415, 7.779, 23.106], [1.605, 8.82, 17.191], [3.119, 5.335, 18.116], [8.62, 10.375, 20.463], [9.139, 3.552, 18.579], [7.022, 3.147, 15.746], [10.165, 10.439, 24.211], [2.992, 9.167, 20.569], [10.199, 1.783, 19.733], [6.656, 5.978, 19.261], [3.166, 6.662, 22.823], [6.667, 10.442, 24.21], [10.167, 9.191, 22.624], [8.386, 7.892, 20.972], [6.671, 4.325, 20.484], [0.47, 4.74, 16.14], [1.414, 2.529, 23.114], [8.417, 2.531, 23.112], [3.164, 10.438, 24.21], [8.42, 3.896, 24.589], [6.326, 0.492, 19.745], [3.29, 5.701, 14.844], [3.164, 5.191, 24.215], [6.668, 1.413, 22.82], [7.498, 8.457, 18.536], [4.916, 6.339, 24.641], [8.418, 9.145, 24.581], [4.192, 10.232, 15.95], [3.164, 9.19, 22.623], [8.884, 6.018, 17.404], [1.43, 0.008, 20.955], [2.468, 2.742, 15.382], [4.416, 5.565, 13.121], [1.407, 1.119, 15.581], [10.14, 7.708, 19.076], [6.358, 6.43, 11.103], [2.655, 0.443, 17.04], [3.283, 9.786, 12.507], [3.279, 8.562, 16.122], [9.719, 6.587, 15.667], [7.623, 9.552, 16.677], [8.296, 0.575, 17.544], [5.178, 1.606, 14.8], [4.329, 4.799, 10.811], [4.636, 3.889, 16.409], [4.545, 6.704, 18.649], [10.409, 6.868, 13.837], [9.617, 3.285, 16.668], [8.663, 8.172, 15.885], [1.745, 5.716, 12.249], [0.66, 2.033, 17.232], [5.253, 1.444, 17.201], [4.913, 2.955, 20.942], [5.8, 9.299, 16.732], [2.935, 8.095, 18.825], [8.554, 6.726, 19.11]]}, "structure_after_r2SCAN": {"cell_angstrom": [10.5, 10.5, 30.0], "elements": "O Si Si Si O O O Si O O O O O O O Si O O Si Si O O Si O O Si O O Si O Si O Si O Si O O O Si O O O O O Si Si O O O Si O O O O Si O O Si O O O O O Si O Si O Si Si Si O O O O O Hf O Hf O O Hf Hf Hf Hf Hf O O O Hf O O O O Hf O Hf O O O O O O O O O O O O O Hf O Hf Hf O Hf Hf O O O O Hf Hf O O O Hf O O Hf O Hf Hf Hf O O O Hf O O O O Hf O O O O Po Ta O O O Po O Ta Ta O O O O Po O Po O O O O O O O Ta", "tags": "11101010011010101100010010001110100001111110111101101010100001010011101011112111111121212122222122121222122212212221111121112221112222112212212111111111111111111111111111", "positions_angstrom": [[0.886, 7.336, 16.457], [7.348, 9.951, 10.296], [0.918, 7.163, 12.516], [6.634, 8.382, 7.617], [5.122, 10.003, 13.676], [3.826, 2.789, 8.932], [8.965, 10.158, 10.334], [9.465, 2.589, 8.385], [0.504, 2.255, 7.921], [0.164, 2.145, 14.494], [1.946, 8.434, 12.69], [0.215, 10.23, 7.878], [6.976, 9.046, 11.614], [9.564, 5.928, 6.197], [6.815, 1.407, 12.607], [0.152, 10.073, 6.243], [2.279, 3.316, 11.012], [7.016, 3.629, 11.086], [8.408, 1.641, 5.948], [4.251, 2.934, 7.392], [5.741, 6.997, 7.619], [4.441, 8.475, 11.353], [5.97, 5.375, 7.54], [7.142, 5.053, 6.476], [6.21, 4.544, 13.703], [5.689, 0.572, 6.21], [8.088, 7.968, 7.074], [10.138, 7.206, 8.508], [3.822, 3.372, 10.464], [0.142, 3.797, 12.332], [7.583, 4.156, 14.455], [8.391, 1.663, 7.583], [6.34, 2.143, 11.246], [6.766, 9.087, 9.059], [2.854, 0.858, 6.256], [1.548, 0.157, 5.584], [4.211, 0.313, 5.54], [0.961, 0.707, 10.111], [10.04, 6.368, 9.928], [8.552, 5.327, 14.945], [8.476, 3.169, 13.529], [2.778, 0.313, 14.242], [4.708, 2.228, 11.283], [4.683, 4.481, 7.093], [9.924, 2.605, 13.142], [5.887, 7.847, 11.819], [5.569, 7.287, 13.336], [9.352, 2.261, 9.95], [3.076, 2.492, 6.331], [5.639, 2.703, 16.046], [0.583, 5.104, 10.007], [6.43, 4.784, 8.976], [8.577, 5.725, 10.218], [9.149, 4.119, 7.988], [7.061, 5.147, 10.406], [2.651, 0.53, 7.866], [10.495, 7.347, 11.164], [9.586, 7.378, 6.974], [9.504, 0.503, 5.549], [8.792, 3.213, 5.549], [6.974, 1.133, 5.359], [6.709, 0.953, 10.182], [6.045, 9.573, 6.704], [6.272, 0.694, 13.918], [5.433, 1.809, 7.247], [8.686, 4.574, 6.494], [9.919, 1.244, 12.246], [9.919, 0.917, 10.682], [1.228, 4.491, 11.37], [1.196, 0.878, 8.5], [7.4, 0.118, 14.896], [10.424, 8.464, 6.077], [8.287, 3.075, 20.93], [3.116, 3.04, 18.748], [1.66, 2.974, 20.922], [10.444, 9.455, 20.396], [10.249, 1.655, 22.747], [2.974, 4.472, 20.225], [5.061, 8.561, 20.66], [1.206, 5.24, 19.897], [2.86, 4.592, 16.338], [10.27, 3.986, 20.403], [8.269, 1.778, 19.287], [6.972, 9.452, 20.39], [6.749, 5.434, 24.135], [8.809, 5.507, 20.36], [5.0, 9.386, 24.5], [4.618, 5.77, 20.365], [5.0, 8.018, 23.029], [1.493, 8.195, 20.981], [3.244, 4.184, 22.549], [6.749, 6.902, 22.741], [10.252, 4.183, 22.552], [10.248, 5.432, 24.138], [3.247, 1.654, 22.744], [4.954, 2.04, 19.11], [4.996, 4.137, 24.5], [1.501, 9.383, 24.501], [6.678, 3.235, 18.892], [10.248, 6.902, 22.745], [0.62, 10.124, 15.884], [1.501, 4.136, 24.512], [1.498, 1.325, 24.562], [8.499, 1.329, 24.561], [3.639, 0.617, 19.601], [8.495, 6.581, 24.559], [6.756, 4.181, 22.552], [5.0, 1.327, 24.554], [0.97, 10.166, 18.677], [4.999, 2.768, 23.028], [6.756, 9.431, 22.546], [1.672, 1.504, 19.275], [1.498, 8.017, 23.026], [1.498, 6.579, 24.559], [8.499, 8.02, 23.027], [1.708, 8.965, 17.195], [3.333, 5.554, 18.13], [8.702, 10.603, 20.383], [9.225, 3.729, 18.48], [7.172, 3.221, 15.756], [10.249, 10.68, 24.132], [3.052, 9.421, 20.497], [10.279, 2.004, 19.7], [6.768, 6.186, 19.177], [3.25, 6.903, 22.745], [6.751, 10.683, 24.131], [10.251, 9.432, 22.545], [8.476, 8.117, 20.891], [6.736, 4.531, 20.41], [0.621, 4.864, 16.202], [1.498, 2.77, 23.036], [8.501, 2.772, 23.034], [3.248, 10.679, 24.131], [8.504, 4.137, 24.51], [6.401, 0.728, 19.695], [3.392, 5.778, 14.868], [3.248, 5.432, 24.136], [6.752, 1.654, 22.741], [7.582, 8.669, 18.486], [5.0, 6.579, 24.562], [8.502, 9.386, 24.502], [4.315, 10.247, 15.849], [3.248, 9.431, 22.544], [9.012, 6.202, 17.393], [1.499, 0.261, 20.933], [2.604, 2.873, 15.414], [4.497, 5.529, 13.184], [1.557, 1.227, 15.561], [10.226, 7.993, 18.954], [6.357, 6.47, 11.074], [2.82, 0.518, 16.94], [3.317, 9.902, 12.415], [3.345, 8.635, 16.036], [9.848, 6.725, 15.684], [7.722, 9.686, 16.648], [8.38, 0.735, 17.479], [5.294, 1.764, 14.706], [4.385, 4.792, 10.855], [4.798, 3.999, 16.374], [4.713, 6.974, 18.691], [10.525, 6.966, 13.832], [9.782, 3.402, 16.618], [8.769, 8.313, 15.837], [1.818, 5.788, 12.211], [0.786, 2.142, 17.212], [5.376, 1.529, 17.133], [4.986, 3.194, 20.83], [5.9, 9.35, 16.678], [3.059, 8.323, 18.769], [8.67, 6.956, 19.085]]}, "run_times": ["melt and quench of 2 cells with the learned potential PET-MAD, 64 runs (170 atoms): 2,126 to 9,686 s each on 4 vCPUs (AMD EPYC, Intel Xeon).", "r²SCAN relaxation, 126 runs (170 atoms): 477 to 2,727 s each on 16 vCPUs (AMD EPYC, Intel Xeon).", "HSE06 single point, 4 runs (170 atoms): 732 to 1,342 s each on 16 vCPUs (AMD EPYC, Intel Xeon)."]}